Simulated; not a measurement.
{"formula": "CaTiO3", "space_group": "I4/mcm", "property": "band gap", "method": {"name": "HSE06, without phonons or spin–orbit coupling, but for the values that name the coupling", "program": "dft", "known_error": "In our tests on 25 oxides of early transition metals to which it gave 2 to 4 eV, HSE06 missed the measured gap, mostly an edge of absorption, by 0.4 eV on average, and was usually too wide."}, "notes": ["HSE06's band edges were sought on its k-mesh, at points where the ground state's bands lie at or near their edges, and where its own levels pointed to a narrower gap. So a place that symmetry doesn't fix is usually taken from those bands, and is only rough.", "Coordinates of k are in the reciprocal axes of the conventional cell."], "values": {"band_gap_eV": 3.84, "gap_type": "indirect, but nearly direct", "valence_top_at": "near k = (0.29, 0.29, 0)", "conduction_bottom_at": "Γ", "least_direct_gap_eV": 3.86, "least_direct_gap_at": "near k = (0.2, 0.2, 0)", "band_gap_with_spin_orbit_eV": 3.83}, "measured": ["Measured on CaTiO3 (perovskite, Pnma): band gap 3.49 eV (commercial sample).", "Measured on CaTiO3 (Pnma): band gap 3.4 eV (single crystal).", "Measured on CaTiO3 (Pnma): band gap 3.49 eV.", "Measured on CaTiO3 (orthorhombic perovskite, Pnma): smallest direct gap 3.5 eV (Gamma-Gamma, approximate)."], "structure": {"cell": {"a": 5.362, "c": 7.778}, "sites": [["Ca", "4b", 0, 0.5, 0.25], ["Ti", "4c", 0, 0, 0], ["O", "4a", 0, 0, 0.25], ["O", "8h", 0.1914, 0.6914, 0]], "relaxed_in": "r²SCAN", "starting_structure": "a calculated one from the Materials Project"}, "ground_state": {"method": "r²SCAN", "program": "dft", "energy_above_hull_meV_per_atom": 18, "band_gap_eV": 2.74, "magnetic_order": "none"}, "notes_on_the_results": {"notes": ["The gap with spin–orbit coupling is HSE06's, less the 0.01 eV that the coupling takes from the gap in r²SCAN on this structure.", "The remaining notes are on the crystal's structure and ground state.", "The crystal lies 18 meV per atom above another structure of this formula, a measured one (COD 1567488) in space group Pnma."]}, "run_times": {"this_property": ["HSE06 single point with band energies (10 atoms, 75 k-points, bands at 3 k-points): 24 s on 16 vCPUs (AMD EPYC).", "r²SCAN+SOC single point with band energies (10 atoms, 75 k-points, with a search for the band edges): 27 s on 16 vCPUs (AMD EPYC).", "Together these used 14 vCPU-minutes.", "Of these, the runs added for a study of the band edges with spin–orbit coupling used 7.2 vCPU-minutes."]}}